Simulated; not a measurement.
{"formula": "BaAl(BO3)F2", "space_group": "P-62c", "property": "point defect", "of": {"defect": "O on F's site"}, "method": {"name": "r²SCAN supercell at one k-point, searched from several starting structures in PBEsol, corrected for its size, and set against HSE06's band edges", "program": "VASP 6.6.1, with our DFT code for the band edges and the permittivity, and pydefect 0.10.1 for the correction"}, "notes": ["Charges from +1 to −1 were calculated, in a supercell of 64 atoms whose images lie 9.8 Å apart. There, at one mean-value k-point, away from Γ, VASP relaxed nine defect structures with PBEsol, and then, with r²SCAN, the best at each charge that the defect held. A relaxation stops, often at its first step in the second functional, once it is predicted to gain under 4 meV more in the first or 8 meV in the second, and that gain is counted. One that runs out of steps may have up to 50 meV left. The size correction (after Kumagai and Oba) uses a static permittivity of 8.7 to 9.3 by axis.", "The remaining notes are on the crystal's structure and ground state.", "The gap in r²SCAN is typically 20 to 30% too narrow, by our tests."], "caution": "Some of these results are doubtful; see the notes after them.", "structure": {"cell": {"a": 4.887, "c": 9.372}, "sites": [["Ba", "2a", 0, 0, 0], ["Al", "2c", "1/3", "2/3", 0.25], ["B", "2d", "2/3", "1/3", 0.25], ["O", "6h", 0.3829, 0.0555, 0.25], ["F", "4f", "1/3", "2/3", 0.0538]], "relaxed_in": "r²SCAN", "starting_structure": "a calculated one from the Materials Project"}, "values": {"host_band_gap_eV": 8.3, "stable_charges": [1, 0, -1], "transition_levels": [{"charges": "+1/0", "above_valence_band_eV": 1.66, "below_conduction_band_eV": 6.64}, {"charges": "0/-1", "above_valence_band_eV": 2.91, "below_conduction_band_eV": 5.4}], "formation_energy_with_fermi_level_at_valence_band_top_eV": {"+1": 0.06, "0": 1.72, "-1": 4.63}, "formation_energy_with_fermi_level_in_mid_gap_eV": 0.48, "growth_for_these_energies": {"favours_the_defect": "most", "chemical_potentials_from_elements_at_0_K_eV": {"O": -1.1, "F": -3.39}, "in_equilibrium_with": ["O₂ gas at 1000 K and 1 bar", "solid BaF₂ from the Materials Project", "solid Ba₃B₆O₁₁F₂ from the Materials Project", "solid Ba₇Al₆₄O₁₀₃ from the Materials Project"]}, "opposite_growth": {"chemical_potentials_from_elements_at_0_K_eV": {"O": -4.33, "F": -4.71}, "in_equilibrium_with": ["solid Al₆(BO₃)₅F₃ from the Materials Project", "solid Al₂O₃ from the Materials Project", "solid B₆O from the Materials Project", "solid Ba₃Al₂F₁₂ from the Materials Project"], "adds_to_formation_energy_eV": 1.92}, "unpaired_electrons": {"+1": 0, "0": 1, "-1": 0}, "capture_of_a_carrier": {"charge_before": 0, "captures": "electron", "zero_phonon_line_eV": 5.4, "relaxation_energy_eV": 1.64, "mean_phonon_energy_meV": 61, "huang_rhys_factor": 26.7, "classical_barrier_to_nonradiative_capture_eV": 2.16, "emission_peak_if_radiative_eV": 3.76, "emission_width_at_300_K_eV": 0.82}}, "ground_state": {"method": "r²SCAN", "program": "our DFT code", "energy_above_hull_meV_per_atom": 0, "magnetic_order": "none"}, "notes_on_the_results": {"notes": ["Aligned by the mean electrostatic potential, HSE06's valence-band top lies 0.91 eV below r²SCAN's, and its conduction-band bottom 0.21 eV above r²SCAN's, whose gap is 7.18 eV with the supercell's settings. Unless it is said below, a deep level stays put while those edges move, so its depth changes by that edge's shift.", "At a charge of −1, it has 1 Al at 1.76 Å, where F had 1 Al at 1.84 Å. At a charge of 0, with one unpaired electron and 83% of the atoms' spin on one O, it has 1 Al at 1.86 Å, where F had 1 Al at 1.84 Å. At a charge of +1, it has 1 O at 1.52 Å and 1 Al at 1.80 Å, where F had 1 Al at 1.84 Å, and lies 0.8 Å off the site.", "At a charge of 0 the defect can capture an electron from the conduction-band bottom, which frees 5.40 eV. The atoms then move, by 4.2 amu^½ Å in mass-weighted distance, and give 1.64 eV to phonons, so the emission peaks at 3.76 eV. Of that relaxation, 0.59 eV is the correction for the cell's size, mostly for the ions' polarisation beyond it. The motion and its forces are only those within the cell. By the forces that set off that motion, the phonons' mean energy is 61 meV, and so the Huang–Rhys factor is 27. That makes the band 0.75 eV wide at half its height in the cold, and 0.82 eV at 300 K. The two states' parabolas cross 2.2 eV up, which is the classical barrier to capture without light. Any error in HSE06's gap passes into these energies. Stiff modes rule the phonons' mean energy, so the Huang–Rhys factor is a lower bound. The electron is taken from its band's edge, though by this method it first traps itself in this crystal, by 1.10 eV, which would lower the zero-phonon line by as much. In our tests in GaN, this method's emission peaks were 0.15 to 0.9 eV too low.", "F₂ and O₂ are taken as no richer than at 1000 K and 1 bar, and all else is at 0 K. With the Fermi level less than 3.67 eV below the conduction-band bottom its energy is below zero, so it would form until it had pushed the Fermi level back.", "Only the nearest neighbours are listed, so longer bonds may be left out. HSE06 often makes so wide a gap too narrow, by a few tenths of an eV or, in the widest, by over 2 eV, so levels may lie further from one edge or both than is given, and one just inside the true gap may be missed. The edges' error also passes into the formation energies of charged states, and of those with a shallow or localised carrier."], "on_the_method": {"known_error": "This sort of defect wasn't checked systematically, but donors' levels deeper than 0.1 eV were 0.4 eV from measured ones on average, and anion vacancies' 0.6 eV; formation energies were 0.5 eV off for Schottky and Frenkel pairs, nearly all in halides, and a like calculation of neutral oxygen vacancies was 0.8 eV off."}}, "run_times": {"this_property": ["Our DFT code, r²SCAN single point (16 atoms, 75 k-points): 14 s on 4 vCPUs (Intel Xeon).", "Our DFT code, HSE06 single point with band energies (16 atoms, 32 k-points, bands at 2 k-points): 30 s on 16 vCPUs (Intel Xeon).", "Our DFT code, r²SCAN single point with band energies (16 atoms, 108 k-points, bands at 4 k-points): 19 s on 4 vCPUs (Intel Xeon).", "Our DFT code, r²SCAN DFPT Γ-point phonons, permittivity and Born charges with their ground state (16 atoms, 75 k-points, further k-points of its own for the field's response): 27 s on 16 vCPUs (AMD EPYC).", "pydefect, finite-size charge corrections, 10 runs: 1 to 2 s each on 4 vCPUs (AMD EPYC), summing to 17 s.", "Its runs, timed or not, include those on the perfect crystal, and any on an element, but not those behind its hull of competing phases."]}}